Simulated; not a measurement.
{"formula": "CaYSn2", "space_group": "Pmc2_1", "property": "electric field gradients and quadrupole couplings", "method": {"name": "r²SCAN", "program": "dft", "known_error": "In our tests on 74 crystals, 83 quadrupole couplings of various elements lay typically 10% from the measured ones, and within 25% four times in five, though small ones can be far off."}, "notes": ["The gradients are for atoms at rest. Vzz is the tensor's principal value of largest size. A coupling is the size of eQVzz/h, for the isotope's tabulated quadrupole moment Q (Stone, IAEA, INDC(NDS)-0833, 2021). A site's number counts its element's sites in the structure's order.", "Spin–orbit coupling is left out, which can move the gradients at and beside Sn. In our tests it moved some heavy elements' by next to nothing, and Bi's in Bi₂Se₃ by over half."], "caution": "Some of these results are doubtful; see the notes after them.", "structure": {"cell": {"a": 4.272, "b": 6.194, "c": 8.657}, "sites": [["Ca", "2a", 0, 0.1227, 0], ["Y", "2b", 0.5, 0.3681, 0.3625], ["Sn", "2a", 0, 0.4118, 0.6356], ["Sn", "2b", 0.5, 0.1123, 0.7245]], "relaxed_in": "r²SCAN", "starting_structure": "a calculated one from the Alexandria database"}, "values": {"sites": {"Ca": {"Vzz_1e21_V_per_m2": -0.41, "asymmetry": 0.3, "Vzz_axis": "along a", "isotope": "43Ca", "quadrupole_coupling_size_MHz": 0.406, "highest_NQR_line_MHz": 0.086}, "Y": {"Vzz_1e21_V_per_m2": 1.52, "asymmetry": 0.94}, "Sn1": {"Vzz_1e21_V_per_m2": -14.3, "asymmetry": 0.34}, "Sn2": {"Vzz_1e21_V_per_m2": -17.1, "asymmetry": 0.47}}}, "ground_state": {"method": "r²SCAN", "program": "dft", "energy_above_hull_meV_per_atom": 59, "magnetic_order": "none"}, "notes_on_the_results": {"notes": ["At Y, Sn1 and Sn2, a coarser mesh of k-points may change the gradient by up to a quarter, or by 0.04 × 10²¹ V/m² where it is small.", "Where the asymmetry is near 1, Vzz's sign and axis say little."]}, "run_times": {"this_property": ["r²SCAN single point with electric field gradients, 2 runs (8 atoms): 18 s (1,760 k-points) and 28 s (864 k-points) on 16 vCPUs."]}}